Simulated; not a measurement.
{"formula": "UCr6P4", "space_group": "Pmmn", "property": "magnetic ground state among collinear orders", "method": {"name": "r²SCAN", "program": "dft", "known_error": "On compounds of Ce, Yb and the actinides in our tests, it told rightly whether a magnet has a net moment or is an antiferromagnet in 29 of 41, and gave moments to 30 of 43 that have no magnetic order. Its competing phases and elements may have used any of our builds. Put on one zero, their energies agreed within 0.13 meV per atom in nine of ten, but about one magnetic run in fifty ended in another state."}, "notes": ["The moments are spins alone, and a site's is that within a sphere whose radius is about 0.4 of its atom's shortest bond.", "A label such as Cr1 counts that element's sites, in the structure's order.", "The values with spin–orbit coupling rest on a further run, with no atom moved and the spins started along c. All the others leave it out. A small change in an actinide's spin doesn't show that the coupling matters little.", "r²SCAN puts the magnetic metals Cr, Fe and Co too low in energy beside many of their compounds, so one that has been made can seem unstable, most of all where that element is among its competing phases.", "A partly filled 5f shell has several states in r²SCAN, and a calculation can end in one that is up to 0.1 eV per atom above the lowest, with another gap and another ranking of the magnetic orders. In our tests, r²SCAN's volumes for metals with moments on uranium ran from 4% too small to 7% too large.", "The moments on uranium are the spins alone, without the orbital moment, which opposes the spin and is usually as large or larger. The real moments on uranium, and their order, may be quite different, and in many such metals they vanish.", "Plain r²SCAN's moments in the antiferromagnetic metals that we tested were about right where the measured ones are large, but 1 to 2 μB too high where those are about 2 μB or less. Plain r²SCAN also gives moments, small or large, to many metals that have no magnetic order.", "DFT can miss strong correlation in the 5f bands of uranium, so the real states at the Fermi level may be quite different.", "r²SCAN's large moments on Cr made several metals' volumes over 5% too large in our tests."], "caution": "Some of these results are doubtful; see the notes after them.", "values": {"magnetic_order": "antiferromagnetic", "kind_of_order_is_decided_in_this_method": true, "net_moment_μB_per_formula_unit": 0.0, "site_moments_μB": {"U": [2.13, -2.13], "Cr1": [2.93, -2.93], "Cr2": [2.66, -2.66], "Cr3": [2.42, -2.42], "Cr4": [1.91, -1.91], "P1": [0.11, -0.11], "P3": [0.03, -0.03]}, "with_spin_orbit": {"sizes_of_spin_moments_μB": {"U": 1.95, "Cr": {"from": 1.91, "to": 2.93}}}, "without_it_on_the_same_k_points": {"sizes_of_spin_moments_μB": {"U": 2.13, "Cr": {"from": 1.92, "to": 2.93}}}, "list_of_orders": [{"order": "the ground state's order (spins opposed in all of the Cr3–Cr3 pairs at 2.67 Å, none at 2.73 Å, all of the Cr2–Cr4 pairs at 2.79 Å, all at 2.82 Å and none of the Cr2–U pairs at 3.10 Å)", "energy_meV_per_magnetic_atom": -160}, {"order": "spins opposed in all of the Cr3–Cr3 pairs at 2.67 Å, none at 2.73 Å, none of the Cr2–Cr4 pairs at 2.79 Å, all at 2.82 Å and all of the Cr2–U pairs at 3.10 Å", "energy_meV_per_magnetic_atom": -133}, {"order": "spins opposed in all of the Cr3–Cr3 pairs at 2.67 Å, none at 2.73 Å, all of the Cr2–Cr4 pairs at 2.79 Å, none at 2.82 Å and none of the Cr2–U pairs at 3.10 Å", "energy_meV_per_magnetic_atom": -125}, {"order": "parallel spins (1.5 to 2.5 μB on only 5/6 of the Cr)", "energy_meV_per_magnetic_atom": 0}]}, "structure": {"origin_choice": 2, "cell": {"a": 3.576, "b": 7.15, "c": 12.116}, "sites": [["U", "2a", 0.25, 0.25, 0.1795], ["Cr", "2b", 0.25, 0.75, 0.2155], ["Cr", "2b", 0.25, 0.75, 0.6111], ["Cr", "4e", 0.25, 0.0588, 0.9259], ["Cr", "4e", 0.25, 0.5477, 0.4117], ["P", "2a", 0.25, 0.25, 0.5167], ["P", "2b", 0.25, 0.75, 0.0062], ["P", "4e", 0.25, 0.0217, 0.7263]], "relaxed_in": "r²SCAN", "starting_structure": "a calculated one from the Materials Project"}, "ground_state": {"method": "r²SCAN", "program": "dft", "energy_above_hull_meV_per_atom": 23}, "notes_on_the_results": {"notes": ["By their coarse meshes of k-points, the list's energies can be several meV off.", "Spins are opposed in all of the Cr3–Cr3 pairs at 2.67 Å and in none at 2.73 Å.", "This is the lowest state found from 86 collinear starts. The list's distances and energies, per U or Cr atom, are from rougher runs with fewer k-points, on one structure close to the final one. With the two compared states relaxed and with the full k-points, this state lies 93 meV per U or Cr atom below the state that parallel spins led to. Some spins of a parallel start turned over by themselves, so there is no relaxed parallel state to compare with. The list leaves out further states, from −124 up."]}}